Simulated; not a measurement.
{"formula": "V2O5", "space_group": "Pmmn", "property": "relaxed structure and ground state", "method": {"name": "HSEsol", "program": "dft", "in_general": "The crystal is relaxed with density functional theory in a plane-wave PAW code, using HSEsol, a hybrid of PBEsol with a quarter of exact exchange at short range, with spin. DFT starts from a learned potential's guess (PET-MAD or PET-OMat) where that lies near the starting structure, and from the starting structure too where the guess goes far. A few collinear magnetic orders are tried wherever a moment survives, and the relaxation keeps the starting symmetry unless such an order lowers it. All this is at 0 K, for perfectly ordered crystals, without zero-point energy, spin–orbit coupling, a Hubbard U or long-range dispersion forces. Here r²SCAN relaxes each crystal first and searches its magnetic orders. HSEsol then relaxes it again on a coarser k-mesh, and its energy is corrected to the usual mesh by the change that r²SCAN shows between the two. In HSE06, where we tested it, that leaves an error of about 2 meV per atom in an insulator, and up to 20 in a metal. Where both functionals give a crystal no moments and a gap of over 0.15 eV, and r²SCAN shows that the coarser mesh displaces its structure, that is corrected in the same way.", "caveats": ["HSEsol keeps HSE06's screening length, which HSE06's authors chose partly by its agreement with 13 solids' measured band gaps, and this crystal may have been among them."]}, "values": {"volume_Å3_per_atom": 12.66, "density_g_per_cm3": 3.41, "formation_energy_eV_per_atom": -2.393, "band_gap_eV": 3.59, "least_direct_gap_eV": 3.92, "magnetic_order": "none"}, "structure": {"origin_choice": 2, "cell": {"a": 3.524, "b": 11.309, "c": 4.449}, "sites": [["V", "4e", 0.25, 0.1008, 0.1124], ["O", "2a", 0.25, 0.25, 1.0033], ["O", "4e", 0.25, 0.1037, 0.4599], ["O", "4e", 0.25, 0.5684, 0.9916]], "relaxed_in": "HSEsol", "starting_structure": "a measured one from the Crystallography Open Database", "before_relaxation": {"space_group": "Pmmn", "origin_choice": 2, "cell": {"a": 3.564, "b": 11.512, "c": 4.368}, "sites": [["V", "4e", 0.25, 0.1012, 0.1083], ["O", "2a", 0.25, 0.25, 0.999], ["O", "4e", 0.25, 0.1043, 0.469], ["O", "4e", 0.25, 0.5689, 0.997]]}}, "measured": ["Measured at 292 K: a = 3.564 Å, b = 11.512 Å and c = 4.368 Å (Enjalbert and Galy, Acta Crystallographica C, 1986; COD 2020756). The relaxed volume is 1.1% smaller. In the measured cell, the relaxed fractional coordinates put every atom within 0.04 Å of its measured place."], "notes_on_the_results": {"notes": ["Relaxed V₂O₅: space group Pmmn, 14 atoms in the primitive cell, 12.66 Å³ per atom, 3.41 g/cm³", "Neighbours: V has 5 O (1 at 1.55 and 4 at 1.76 to 1.99 Å) [distorted VO₅ square pyramid]. O1 has 2 V at 1.76 Å (148° apart). O2 has 1 V at 1.55 Å. O3 has 3 V (2 at 1.86 and 1 at 1.99 Å). The shortest V–V distance is 3.05 Å.", "The strongest bonds, judged by their lengths, form layers, and the shortest contact between those is V–O at 2.90 Å.", "Formation energy: −2.393 eV per atom, from bcc V (space group Im-3m, ferromagnetic in the lowest state that our search found in HSEsol, unlike the real metal) and O₂ molecules.", "Magnetism: no moments.", "r²SCAN had relaxed the crystal to 12.74 Å³ per atom.", "Band gap (HSEsol): 3.59 eV, indirect, from a point near k = (0.42, 0.28, 0.5) to Γ. The least direct gap is 3.92 eV, at the zone-boundary point k = (0, 0, 0.5). On this structure r²SCAN's gap is 2.40 eV, and its least direct gap is 2.65 eV. Here k is in the reciprocal axes of the conventional cell."]}, "run_times": {"this_calculation": ["r²SCAN single point, 3 runs (14 atoms): from 8 s (60 k-points, spin-polarised) to 18 s (224 k-points) on 4 vCPUs, summing to 35 s.", "r²SCAN relaxation, 2 runs (14 atoms, 60 k-points): 5 s (2 steps) and 11 s (10 steps) on 4 vCPUs (AMD EPYC).", "r²SCAN relaxation (14 atoms, 224 k-points, 2 steps): 11 s on 16 vCPUs (Intel Xeon).", "HSEsol relaxation (14 atoms, 36 k-points, 9 steps): 6.8 min on 16 vCPUs (Intel Xeon).", "r²SCAN single point with band energies (14 atoms, 60 k-points, bands at 97 k-points): 7 s on 16 vCPUs (Intel Xeon).", "r²SCAN single point with band energies (14 atoms, 60 k-points, bands at 33 k-points): 11 s on 4 vCPUs (Intel Xeon).", "HSEsol single point with band energies (14 atoms, 64 k-points, bands at 3 k-points): 32 s on 16 vCPUs (AMD EPYC).", "Together these used 2.1 vCPU-hours."]}}